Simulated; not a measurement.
{"film": "amorphous In–Ga–Zn oxide (In:Ga:Zn = 4:1:1)", "defect": "an oxygen vacancy", "method": "Plane-wave PAW DFT in VASP 6.6.1, with the potentials In_d, Ga_d_GW, Zn, O and H, at 450 eV, in a periodic amorphous cell of about 72 metal atoms, made self-consistent at the one k-point (¼, ¼, ¼). Each run begins with a rough one in PBEsol, which in a charged cell gives a BRMIX warning, as it starts from neutral atoms. Every run is a single point at a structure that r²SCAN relaxed in our DFT code, in a cell that a learned potential had quenched. A defect's structure is a minimum from a search about one site. It needn't be the lowest there, nor its charge the stable one. The cell has one defect for about 100 O, and a uniform background cancels any charge. Its O are matched to the perfect film's by the least movement, which also names any vacant site, and a distance from the defect is from the nearest of that site and its H. r²SCAN and LAK are meta-GGAs, and HSE06 is a screened hybrid. A shift is a core electron's binding energy, as XPS sees it, less its element's mean in the perfect cell. An initial-state shift has no hole, and is that of the depth of r²SCAN's 1s level, for the metals too. A shift with the hole comes from the cost in total energy of taking an electron from one atom's O 1s, In 3d, Ga 2p or Zn 2p shell and out of the cell, while the valence electrons relax, without spin, and the atoms and the other core electrons are held. That cost less the 1s level's depth is set against its mean over eight O, or two atoms of that metal, drawn at random from the perfect cell, and the difference is added to the initial-state shift. A defect's cell is aligned with the perfect one on the levels of the half of the atoms that lie furthest from the defect. The atoms described are any hydroxyl's O, the nearest metal to any H on metal and, where electrons are trapped, the nearby metal or pair of metals whose spheres gain most s electrons in r²SCAN. Beside an H, those must also match the metals that hold the electrons in our DFT code. If that leaves no O or no metal, the most changed one is added, which is that within 4 Å whose 1s level the defect moves most, up or down. In, Ga and Zn count as bonded to O within 2.65, 2.35 and 2.5 Å, and to H within 2.45, 2.2 and 2.25, and H to O within 1.3.", "film's_making": "The film is modelled by 7 cubic, periodic and stoichiometric cells of 174 atoms, with no surface and no hydrogen of their own. A learned potential cooled each from a melt, at 10 K/ps from 1,900 to 700 K, at no pressure. 1 more of this film's cells was dropped for beginning to crystallise. r²SCAN relaxed the cells to zero pressure, though a cube keeps a shear stress of about 1 GPa, and aged them: it put a vacancy (neutral, and +2) or a proton at each O, or a hydride beside each metal atom, relaxed, undid that and relaxed again, and kept any form that was over 0.04 eV lower with no O–O or metal–metal bond. A wider search can still find lower ones. A sputtered or ALD film isn't made so, and its structure may differ.", "known_errors": "An initial-state shift can have the wrong sign beside a defect: in our first 450 or so defects, r²SCAN's hole added 0.4 to 1.0 eV at a hydroxyl, and took 0.3 to 1.0 eV from a metal with trapped electrons, 0.2 ± 0.1 from a hydride's metal and 0.1 ± 0.2 from an O beside a vacancy. Beside a charged defect that was alone, with no free carriers, the shifts would be roughly 0.2 eV higher for each positive charge and lower for each negative one, which can be 100% of them, and that isn't added. The few drawn atoms leave the zero of the shifts with a hole unsure by about 0.04 eV, or 8% of a shift of 0.5 eV. In five defects' cells, a cutoff of 600 eV or four k-points moved r²SCAN's shifts by at most 0.01 eV, or 2% of their mean size. Between gases, such shifts were within about 5% of those of PySCF with all electrons, though each metal had only two or three gases. No larger cell was tried, and no second code has repeated a film.", "lab_check": "Against hydroxyls' measured O 1s shifts in eight crystalline hydroxides and oxyhydroxides, r²SCAN's were 14% (0.16 eV) off on average, mostly too small, which passes our bar of 25%. LAK's and HSE06's were 12% off. In amorphous InGaZnO₄, ZnGa₂O₄ and ZnAl₂O₄, seven separations of O 1s from a metal's line, less the same in that metal's own oxide, were 92% (0.23 eV) off in r²SCAN, which misses that bar, though the sources themselves scatter by 0.1 to 0.3 eV. The shifts of metal–metal bonds in GaSe and InSe had the right sign and were 33% too small, but are too few for a test. No shift at a vacancy or a hydride was checked.", "series": "XPS shifts: oxygen vacancies in amorphous In–Ga–Zn oxide (In:Ga:Zn = 4:1:1)", "cell": {"name": "cell 4, site 133", "atoms_with_no_defect": "In48 Ga12 Zn12 O102", "side_Å": 13.05, "film's_density_g/cm³": 6.37}, "charge": "+2", "metals_about_the_vacant_site_in_the_perfect_film": "In3Zn", "atoms_within_4_Å_of_the_defect_or_described_below,_by_their_numbers_in_this_cell,_xyz_in_Å": "the vacant site: 0.00 0.00 0.00; In 16: -1.31 -1.72 1.08; O 132: -1.35 0.15 2.02; In 46: 1.83 -0.19 -1.79; Zn 65: -2.26 1.14 0.57; O 162: -1.63 1.76 -1.13; In 2: 0.15 2.63 -0.35; O 85: 1.85 1.88 -1.32; O 137: 1.51 2.26 1.35; O 168: 0.09 0.12 -3.08; O 79: -3.00 -0.72 0.17; O 78: 3.14 -0.43 -0.28; O 99: -1.14 2.78 1.35; In 9: -0.10 1.61 2.90; Zn 66: 3.06 1.36 0.54; O 170: 0.15 -2.18 2.64; O 103: -0.53 -3.40 0.07; O 126: 1.57 -2.28 -2.17; In 38: -1.86 1.04 -3.16; In 44: 1.96 -1.10 3.18", "atoms": [{"line": "O 1s of atom 78", "is": "the most changed O within 4 Å", "neighbours_(and_how_many_O_each_metal_has)": "Ga at 1.90 Å (6 O), Zn at 1.96 Å (5 O), In at 2.02 Å (5 O)", "from_the_defect_Å": 3.18, "in_the_perfect_film": "Zn at 1.99 Å (4 O), Ga at 2.10 Å (6 O), In at 2.16 Å (6 O), In at 2.23 Å (5 O)", "moved_from_there_Å": 0.36, "initial-state_shift_in_r²SCAN_eV": -0.37, "of_which_the_change_from_the_perfect_film_eV": -0.65, "shift_with_the_hole_eV": {"r²SCAN": -0.28, "LAK": -0.27, "HSE06": -0.29}}, {"line": "In 3d of atom 16", "is": "the most changed metal within 4 Å", "neighbours": "O at 2.10, 2.11, 2.13, 2.16 and 2.19 Å; nearest metal Zn at 3.06 Å", "from_the_defect_Å": 2.42, "in_the_perfect_film": "O at 2.15, 2.15, 2.19, 2.20, 2.25 and 2.25 Å; nearest metal Zn at 2.70 Å", "moved_from_there_Å": 0.31, "initial-state_shift_in_r²SCAN_eV": 0.7, "of_which_the_change_from_the_perfect_film_eV": 0.55, "shift_with_the_hole_eV": {"r²SCAN": 0.62, "LAK": 0.63, "HSE06": 0.65}}], "other_atoms_within_4_Å": {"columns": "the atom (and its neighbours), its distance from the defect in Å, its initial-state shift in r²SCAN, and the change in that from the perfect film, in eV", "rows": ["O 132 (In3Zn) 2.44 0.53 0.48", "In 46 (5 O, was 6 O) 2.57 0.19 0.30", "Zn 65 (4 O, was 5 O) 2.59 0.65 0.13", "O 162 (In2Zn, was In3Zn) 2.65 0.01 -0.42", "In 2 (5 O, was 6 O) 2.65 0.37 0.22", "O 85 (In2Zn2, was In2GaZn) 2.95 0.15 0.21", "O 137 (In3Zn, was In2Zn) 3.03 0.05 0.50", "O 168 (In2Ga, was In3Ga) 3.09 -0.14 0.32", "O 79 (In3Zn) 3.09 0.32 0.49", "O 99 (In3Zn) 3.29 0.34 0.16", "In 9 (6 O, was 5 O) 3.32 0.12 -0.09", "Zn 66 (5 O, was 4 O) 3.39 -0.29 -0.28", "O 170 (In4) 3.42 0.47 0.10", "O 103 (In4) 3.44 0.67 0.29", "O 126 (In4) 3.52 0.71 0.10", "In 38 (6 O) 3.81 -0.40 -0.24", "In 44 (5 O) 3.90 0.24 -0.08"]}, "initial-state_shifts_in_r²SCAN_of_the_cell's_101_O": {"mean_change_from_the_perfect_film_of_the_11_within_4_Å_eV": 0.14, "greatest_eV": {"here": 0.86, "at_the_same_sites_in_the_perfect_film": 0.64}, "number_over_+0.8_eV": {"here": 2, "at_the_same_sites_in_the_perfect_film": 0}}, "rough_addition_to_the_shifts_beside_the_defect_if_it_were_alone,_with_no_background_or_free_carriers,_as_a_point_charge_in_the_film's_calculated_static_permittivity_eV": 0.37, "mean_seconds_for_one_hole_on_16_vCPUs,_with_the_last_two_starting_from_r²SCAN's_orbitals": {"the start in PBEsol": 344, "r²SCAN": 514, "LAK": 621, "HSE06": 3048}, "run_times": ["r²SCAN ground state, with core levels and field gradients, in VASP, 2 runs (173 to 174 atoms): 438 to 749 s each on 16 vCPUs (AMD EPYC, Intel Xeon).", "single points with a core hole in r²SCAN, then LAK, then HSE06, in VASP, 2 runs (173 atoms): 4,472 to 4,588 s each on 16 vCPUs (AMD EPYC, Intel Xeon).", "LAK ground state, with core levels and field gradients, in VASP (173 atoms): 739 s on 16 vCPUs (Intel Xeon).", "HSE06 ground state, with core levels and field gradients, in VASP (173 atoms): 3,910 s on 16 vCPUs (Intel Xeon)."]}